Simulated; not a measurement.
{"formula": "UHSeI", "space_group": "R3m", "property": "magnetic ordering temperature, exchange couplings and magnons", "method": {"name": "r²SCAN+rVV10 fit to collinear orders' energies, with a classical Monte Carlo", "program": "The DFT code and UppASD 6.0.2", "known_error": "Our tests had too few crystals with such spins to give its error."}, "notes": ["The couplings are from the energies of collinear orders, with the relaxed crystal held. 14 runs were made, in cells of up to 16 atoms. The k-meshes have 48 to 121 points.", "The Curie–Weiss temperature is much rougher than an ordering temperature, and can have the wrong sign where couplings compete.", "With the same couplings, quantum spins S would have mean-field and Curie–Weiss temperatures (S + 1)/S times as large as these classical ones.", "The remaining notes are on the crystal's structure and ground state.", "A partly filled 5f shell has several states in r²SCAN, and a calculation can end in one that is up to 0.1 eV per atom above the lowest, with another gap and another ranking of the magnetic orders.", "The ground state's moments on uranium are the spins alone, without the orbital moments that spin–orbit coupling brings. The real moments on uranium, and their order, may be quite different, or they may vanish.", "r²SCAN puts the filled 5f levels of uranium too high and the empty ones too low, so the real gap may be much wider than r²SCAN's.", "r²SCAN+rVV10 can choose the wrong magnetic order, or give one to a crystal that really has none."], "caution": "Some of these results are doubtful; see the notes after them.", "values": {"curie_temperature_K": null}, "structure": {"cell": {"a": 3.921, "c": 21.504}, "sites": [["U", "3a", 0, 0, 0], ["H", "3a", 0, 0, 0.3403], ["Se", "3a", 0, 0, 0.5866], ["I", "3a", 0, 0, 0.7691]], "relaxed_in": "r²SCAN+rVV10", "starting_structure": "a calculated one from the Alexandria database"}, "ground_state": {"method": "r²SCAN+rVV10", "program": "dft", "energy_above_hull_meV_per_atom": 48, "magnetic_order": "ferromagnetic"}, "notes_on_the_results": {"notes": ["Those differ slightly, which adds to the error of any difference between the runs, and can by itself fail a check.", "Because of the f moments of U, none of the figures below is given as a value.", "They are fitted to E = −Σ J e·e over pairs of unit vectors, so a positive J favours parallel spins. There are 4 couplings, out to 7.8 Å, which take in those of longer bonds. The fit misses the energies by 0.17 meV per spin, where those energies span 66 meV per spin. The spins are U 2.0 μB, by the orders' net moments. Spin–orbit coupling is left out, and the functional describes the f moments of U badly, so what follows may be far from the truth.", "The chief couplings in meV, each with the first atom's number of such neighbours: U–U −3.3 (6 at 3.92 Å), +11.9 (6 at 6.79 Å), +0.21 (6 at 7.52 Å), +5.8 (6 at 7.84 Å).", "All of one atom's couplings add up to: U +88.0 meV.", "In the model this order is stable against every small turn, so no spiral, canting or other order lies lower.", "In a classical Monte Carlo (UppASD) it orders at 256 K, against 340 K in mean field. In one direction its order has next to no stiffness, since its layers or chains are hardly coupled or since couplings cancel, and a lone layer or chain of such spins never quite orders. So the Monte Carlo's figure is only an estimate: the temperature at which the order spreads across the finite sample that was simulated, or across one of its layers. Whether and where the real crystal orders would depend on its anisotropy and on quantum fluctuations, which are left out. The Curie–Weiss temperature is +340 K for these classical spins.", "Magnons, by UppASD's linear spin-wave theory without anisotropy: their band is 134 meV wide, and the stiffness D of ħω = Dq² is 375 meV Å², the geometric mean of three principal values that run from 32 to 1300. That is an exchange stiffness A of 3.1 pJ/m."]}, "run_times": {"this_property": ["r²SCAN+rVV10 single point, 2 runs (8 atoms, spin-polarised): 5.4 min (100 k-points) and 7.7 min (120 k-points) on 4 vCPUs (Intel Xeon).", "r²SCAN+rVV10 single point, 2 runs (16 atoms, spin-polarised): 2.2 min (54 k-points) and 2.2 min (60 k-points) on 16 vCPUs (Intel Xeon).", "r²SCAN+rVV10 single point, 4 runs (8 atoms, spin-polarised): from 16 s (121 k-points) to 44 s (120 k-points) on 4 vCPUs (Intel Xeon), summing to 1.8 min.", "r²SCAN+rVV10 single point, 6 runs (16 atoms, spin-polarised): from 14 s to 42 s (both of those: 60 k-points) on 16 vCPUs (Intel Xeon), summing to 2.5 min.", "UppASD, classical Heisenberg Monte Carlo temperature scan with the model's ground state and spin waves (1 spin and 12 couplings per cell, supercells of some thousands of spins): 18 s on 16 vCPUs (Intel Xeon).", "Together these used 2.9 vCPU-hours."]}}